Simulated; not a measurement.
{"formula": "FeMo3S4", "space_group": "P-1", "property": "lattice thermal conductivity", "of": {"temperature_K": 600}, "method": {"name": "the phonons' Boltzmann equation with three-phonon, four-phonon and isotope scattering but none by spins, and wave-like tunnelling between branches, on forces from r²SCAN", "program": "The DFT code, phono3py 4.13 and FourPhonon 1.3, with our own scripts for the force constants", "known_error": "In our test of r²SCAN near 300 K on 7 crystals with such strongly damped phonons, it was typically a factor of 1.4 from the measured value, and mostly too low. None of those was a metal or a magnet, or held hydrogen."}, "notes": ["The conductivity is a mean over directions, for the perfect lattice as it is at 0 K, whether or not that survives to this temperature.", "The force constants were fitted to the forces in 70 randomly displaced supercells, with Born charges found by perturbation theory with PBEsol+U, on the crystal as relaxed in that, with a U of 3.5 eV on Fe and 4.38 eV on Mo.", "The forces are those of the antiferromagnetic state that was calculated, at 0 K. Heat that the spins carry is left out, and so is their scattering of phonons. That scattering would lower the lattice's part, above all where the spins are disordered. In our test at 300 K, MnF₂, MnO and MnTe, and NiO and Fe₂O₃ with a U, came out at 0.7 to 1.4 times their measured conductivities, but Cr₂O₃ at 3.4 times.", "The strongest bonds set the cubic forces' share, which says little of a loosely held atom.", "The carriers' medians are weighted by the heat that each mode carries, and that of the free path needn't be the product of the other two. These medians follow whichever modes still carry the heat, so more scattering can raise them.", "Branches are counted from the lowest at each wavevector.", "The phonons' mesh has 441 wavevectors, and a listed mode's share of the heat is that of all its equivalent wavevectors together. The modes nearest Γ also stand for the longer waves that the mesh misses, so their shares, and those of the lowest frequencies, depend on the mesh. The four-phonon rates are sampled at random, so the lifetime and share of a mode that is scattered mostly that way can be far off.", "Tunnelling between branches is in the conductivity, and is left out of the shares of the heat and of the medians.", "An element's sites are numbered in the order in which the structure lists them.", "The heat capacity and the diffusivity too are the vibrations' alone.", "Wavevectors q are in the reciprocal axes of the conventional cell.", "The remaining notes are on the crystal's structure and ground state.", "r²SCAN's large moments can open a gap in a chalcogenide or pnictide of Fe, Co or Ni that is really a metal, as FeSe is, though a real gap may also be over twice as wide.", "r²SCAN can choose the wrong magnetic order, or give one to a crystal that really has none.", "r²SCAN puts the magnetic metals Cr, Fe and Co too low in energy beside many of their compounds, so this crystal's energy above the hull may be too high."], "caution": "Some of these results are doubtful; see the notes after them.", "structure": {"cell": {"a": 6.488, "b": 6.516, "c": 6.528, "alpha": 98.13, "beta": 91.67, "gamma": 95.41}, "sites": [["Fe", "2i", -0.0122, 0.1485, 0.4103], ["Mo", "2i", 0.2257, 0.4107, 0.0476], ["Mo", "2i", 0.4162, 0.5375, 0.728], ["Mo", "2i", 0.4558, 0.7765, 0.0988], ["S", "2i", 0.1394, 0.7224, 0.8886], ["S", "2i", 0.2043, 0.187, 0.7121], ["S", "2i", 0.2659, 0.6398, 0.3818], ["S", "2i", 0.361, 0.1401, 0.2261]], "relaxed_in": "r²SCAN", "starting_structure": "a measured one from the Crystallography Open Database"}, "values": {"conductivity_W_per_m_K": 0.87, "conductivity_by_axis_W_per_m_K": {"a": 0.78, "b": 0.98, "c": 0.86}, "principal_conductivities_W_per_m_K": [0.66, 0.95, 1.0], "isotopically_pure_conductivity_W_per_m_K": 0.88, "conductivity_in_100_nm_grains_W_per_m_K": 0.8, "conductivity_by_axis_within_one_100_nm_grain_W_per_m_K": {"a": 0.73, "b": 0.86, "c": 0.81}, "frequency_below_which_heat_is_carried_in_100_nm_grains_cm-1": {"50%": 59, "90%": 228}, "percent_of_heat_by_the_lowest_three_branches_in_100_nm_grains": 59, "lattice_thermal_diffusivity_mm2_per_s": 0.37, "isochoric_heat_capacity_MJ_per_m3_K": 2.36, "heat_carriers": {"median_free_path_nm": 6.0, "median_speed_km_per_s": 2.9, "median_lifetime_ps": 2.1, "percent_of_heat_capacity_that_carries_half_the_heat": 0.5}, "frequency_below_which_heat_is_carried_cm-1": {"50%": 51, "90%": 216}, "percent_of_heat_by_frequency_cm-1": {"0 to 50": 46, "50 to 100": 29, "100 to 150": 9, "150 to 200": 4, "200 to 250": 6, "250 to 300": 5, "over 300": 2}, "percent_of_heat_by_branch": {"1": 9, "2": 36, "3": 18, "4": 4, "5": 8, "6": 3, "7 to 48": 22}, "modes_that_carry_the_most_heat": [{"branch": 3, "at": "q = (0, 1/7, 0)", "equivalent_wavevectors": 2, "frequency_cm-1": 43, "speed_km_per_s": 5.5, "lifetime_ps": 7.7, "percent_of_heat": 5.6}, {"branch": 2, "at": "q = (1/9, −1/7, 0)", "equivalent_wavevectors": 2, "frequency_cm-1": 32, "speed_km_per_s": 3.5, "lifetime_ps": 14, "percent_of_heat": 3.5}, {"branch": 2, "at": "q = (0, 1/7, 0)", "equivalent_wavevectors": 2, "frequency_cm-1": 22, "speed_km_per_s": 3.0, "lifetime_ps": 15, "percent_of_heat": 3.2}, {"branch": 2, "at": "q = (0, 1/7, −1/7)", "equivalent_wavevectors": 2, "frequency_cm-1": 35, "speed_km_per_s": 3.4, "lifetime_ps": 10, "percent_of_heat": 2.7}, {"branch": 3, "at": "q = (1/9, 0, 0)", "equivalent_wavevectors": 2, "frequency_cm-1": 35, "speed_km_per_s": 6.0, "lifetime_ps": 4.4, "percent_of_heat": 2.7}, {"branch": 3, "at": "q = (0, 1/7, −1/7)", "equivalent_wavevectors": 2, "frequency_cm-1": 51, "speed_km_per_s": 5.2, "lifetime_ps": 4.6, "percent_of_heat": 2.6}, {"branch": 2, "at": "q = (0, 0, 1/7)", "equivalent_wavevectors": 2, "frequency_cm-1": 21, "speed_km_per_s": 2.9, "lifetime_ps": 9.7, "percent_of_heat": 2.0}, {"branch": 2, "at": "q = (1/9, 0, 1/7)", "equivalent_wavevectors": 2, "frequency_cm-1": 34, "speed_km_per_s": 3.4, "lifetime_ps": 9.0, "percent_of_heat": 1.9}], "heat_capacity_weighted_anharmonic_linewidth_percent_of_frequency": 7.4, "that_linewidth_without_four_phonon_scattering_percent": 3.8, "cubic_forces_at_classical_thermal_displacements_percent_of_harmonic": 19, "four_phonon_percent_of_heat_carrying_phonons_scattering": 30, "tunnelling_percent_of_conductivity": 33}, "ground_state": {"method": "r²SCAN", "program": "dft", "energy_above_hull_meV_per_atom": 23, "magnetic_order": "antiferromagnetic"}, "notes_on_the_results": {"notes": ["The direction of the lowest principal value lies 37° from a.", "The conductivity would be 59% higher without four-phonon scattering, and unchanged in the relaxation-time approximation.", "Our own correction for the longest sound waves, which phono3py's mesh samples poorly, gives 11% of the conductivity.", "The grains' walls are taken to scatter every phonon. The conductivity in grains includes 0.29 W/(m K) of tunnelling, which was calculated again with the walls' scattering added to the modes' widths. The values by axis within one grain include tunnelling.", "Tunnelling isn't calculated again for the mean values without four-phonon scattering and with one isotope of each element, but is held at 0.29 W/(m K).", "By the fitted force constants, the lowest optical mode at Γ is 63 cm⁻¹, with 86% of its kinetic energy on Fe; and the lowest mode of the waves that double the cell, at q = (1/2, 0, 0), is 46 cm⁻¹, with 44% of its kinetic energy on Mo (17% on Mo3 and 16% on Mo2), 35% on Fe and 22% on S. A mode can be low because its atoms are heavy, so these shares needn't show which atom is held most loosely.", "At 600 K its phonons are strongly damped. Heat then also shifts their frequencies, which is left out, and can change the value by a third or more.", "A separate calculation of its harmonic spectrum, by frozen waves, found no imaginary mode at its own wavevectors."]}, "run_times": {"this_property": ["Drawing of randomly displaced supercells: 3 s on 4 vCPUs (AMD EPYC).", "r²SCAN single point, 72 runs (spin-polarised): from 1.7 min (96 atoms, 12 k-points) to 11 min (160 atoms, 12 k-points) on 16 vCPUs (AMD EPYC), summing to 5.8 h.", "r²SCAN single point, 2 runs (160 atoms, 36 k-points, spin-polarised): 17 min each on 32 vCPUs (Intel Xeon).", "PBEsol+U single point, 3 runs (32 atoms, spin-polarised): from 26 s (24 k-points) to 73 s (90 k-points) on 16 vCPUs (AMD EPYC), summing to 2.6 min.", "PBEsol+U search for the lowest filling of the orbitals (32 atoms, 9 k-points, spin-polarised, light settings): 27 min on 16 vCPUs (AMD EPYC).", "PBEsol+U relaxation (32 atoms, 40 k-points, spin-polarised, 12 steps): 2.5 min on 16 vCPUs (AMD EPYC).", "PBEsol+U single point with band energies, 3 runs (32 atoms, 90 k-points, spin-polarised): from 49 s (bands at 15 k-points) to 1.9 min (bands at 143 k-points) on 16 vCPUs (AMD EPYC), summing to 3.5 min.", "PBEsol+U DFPT permittivity and Born charges with their ground state (32 atoms, 50 k-points, 256-point k-mesh for the field's response in a reduced basis, spin-polarised): 25 min on 32 vCPUs (Intel Xeon).", "phono3py and FourPhonon, phonon Boltzmann transport with three-phonon scattering and randomly sampled four-phonon processes, after a fit of force constants to given forces (16 atoms, 441 three-phonon q-points): 8.7 min on 16 vCPUs (Intel Xeon).", "Together these used 136 vCPU-hours."]}}